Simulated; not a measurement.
{"formula": "YFe4B", "space_group": "P6/mmm", "property": "electric field gradients and quadrupole couplings", "method": {"name": "r²SCAN", "program": "dft", "known_error": "In our tests on 74 crystals, none a known magnet or with a U, 83 quadrupole couplings lay typically 10% from the measured ones, but small ones can be far off, and in four salts with nearly degenerate d orbitals Fe's Mössbauer splittings were mostly 1.6 to 3 times too large."}, "notes": ["The gradients are for atoms at rest. Vzz is the tensor's principal value of largest size. A coupling is the size of eQVzz/h, for the isotope's tabulated quadrupole moment Q (Stone, IAEA, INDC(NDS)-0833, 2021). A site's number counts its element's sites in the structure's order.", "The gradients are those of the magnetic state, whose order, uneven filling of the orbitals or slight distortion can give a site a gradient or an asymmetry that the structure's symmetry forbids. Where it makes a site's atoms differ, the largest is given. An NQR line leaves out the hyperfine field of that order, which would split it.", "The remaining notes are on the crystal's structure and ground state.", "r²SCAN puts the magnetic metals Cr, Fe and Co too low in energy beside many of their compounds, so one that has been made can seem unstable, most of all where that element is among its competing phases.", "r²SCAN can give a metal moments that are too large, or that the real one lacks, and can choose the wrong order."], "caution": "Some of these results are doubtful; see the notes after them.", "structure": {"cell": {"a": 5.077, "c": 7.054}, "sites": [["Y", "1a", 0, 0, 0], ["Y", "1b", 0, 0, 0.5], ["Fe", "2c", "1/3", "2/3", 0], ["Fe", "6i", 0.5, 0, 0.2852], ["B", "2d", "1/3", "2/3", 0.5]], "relaxed_in": "r²SCAN", "starting_structure": "a calculated one from the Open Quantum Materials Database"}, "values": {"sites": {"Y1": {"Vzz_1e21_V_per_m2": 5.61, "asymmetry": 0.0}, "Y2": {"Vzz_1e21_V_per_m2": 3.16, "asymmetry": 0.0}, "Fe1": {"Vzz_1e21_V_per_m2": -8.13, "asymmetry": 0.0}, "Fe2": {"Vzz_1e21_V_per_m2": -6.45, "asymmetry": 0.63}, "B": {"Vzz_1e21_V_per_m2": -0.63, "asymmetry": 0.0, "Vzz_axis": "along c", "isotope": "11B", "quadrupole_coupling_size_MHz": 0.623, "highest_NQR_line_MHz": 0.311}}}, "ground_state": {"method": "r²SCAN", "program": "dft", "energy_above_hull_meV_per_atom": 22, "magnetic_order": "ferromagnetic"}, "notes_on_the_results": {"notes": ["By Löwdin's projections, B's p orbital along the axis of Vzz holds 1.04 electrons, and the two across it 0.93 each on average. These counts move charge from anions to cations, so they compare only between sites with like neighbours, and to about 0.03 electron. In our tests an imbalance of under 0.2 electron followed the gradient poorly.", "At Y1, Y2, Fe1 and Fe2, a coarser mesh of k-points may change the gradient by up to a quarter, or by 0.04 × 10²¹ V/m² where it is small."]}, "run_times": {"this_property": ["r²SCAN single point with electric field gradients, 2 runs (12 atoms, spin-polarised): 21 s (700 k-points) and 32 s (1,521 k-points) on 16 vCPUs (AMD EPYC).", "r²SCAN single point (12 atoms, 800 k-points, spin-polarised): 30 s on 16 vCPUs (AMD EPYC).", "Together these used 22 vCPU-minutes."]}}